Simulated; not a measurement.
{"formula": "La8Mg2Zn", "space_group": "C2/m", "property": "Bader charges", "method": {"name": "r²SCAN, with Bader's analysis of the density", "program": "our DFT code", "known_error": "In our tests on over 100 crystals, our DFT code's and VASP's mean charges of an element differed by 0.01 e in the median, and by about 0.3 e at most, in perchlorates, where our DFT code's match a calculation with all the electrons."}, "notes": ["Sites are numbered by element in the order of the structure's list, and are given only where an element's atoms differ by 0.05 e or more.", "A Bader charge is not an oxidation state: in a salt it's usually smaller, and in an alloy it also counts how the atoms share the space.", "Our own script averages the atoms' charges, and gives any maximum of the density on a bond between two like atoms of a non-metal or metalloid to those atoms.", "Electrons between the atoms, as in an electride, count as an atom's unless the density has a maximum there."], "values": {"mean_charges_e": {"La": 0.34, "Mg": -0.62, "Zn": -1.5}, "charges_of_unlike_sites_e": {"La1": 0.61, "La2": 0.17, "La3": 0.76, "La4": -0.17}, "mean_basin_volumes_Å3": {"La": 34.1, "Mg": 30.2, "Zn": 34.7}}, "structure": {"cell": {"a": 17.128, "b": 5.572, "c": 9.022, "beta": 121.34}, "sites": [["La", "4i", 0.0846, 0, 0.4299], ["La", "4i", 0.1786, 0, 0.952], ["La", "4i", 0.3696, 0, 0.8245], ["La", "4i", 0.426, 0, 0.2805], ["Mg", "4i", 0.2689, 0, 0.3902], ["Zn", "2a", 0, 0, 0]], "relaxed_in": "r²SCAN", "starting_structure": "a calculated one from the Alexandria database"}, "ground_state": {"method": "r²SCAN", "program": "our DFT code", "energy_above_hull_meV_per_atom": 47, "magnetic_order": "none"}, "run_times": {"this_property": ["Our DFT code, r²SCAN single point with Bader charges (11 atoms, 240 k-points): 22 s on 16 vCPUs (AMD EPYC)."]}}